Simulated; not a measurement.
{"material": "amorphous Ag₂₀Ge₁₉Si₁₁S₅₀", "nominal_atomic_percent": {"Ag": 20.0, "Ge": 19.0, "S": 50.0, "Si": 11.0}, "how_its_cells_were_made": "The learned potential PET-MAD-S 1.6 cooled 6 melts of about 100 atoms (starting temperature 1600 to 1900 K) at 18 to 21 K/ps, under 1 GPa and with its pressure corrected to DFT's, to 45% of their starting temperature, and then to 300 K in a few ps. VASP, in r²SCAN+rVV10 without spin, then relaxed each glass's atoms and volume at 0 K. The melts were cooled under a load, which was chosen to bring six trial glasses near their measured densities. So fast a quench leaves more disorder than a real glass has, and the composition may really crystallise or unmix.", "cell": "Number 2 of 6. One cell's values scatter about the glass's.", "atoms_in_the_cell": {"Ag": 20, "Ge": 19, "S": 50, "Si": 11}, "structure": {"method": "A learned potential's quench, last relaxed in r²SCAN+rVV10 by our DFT code.", "cubic_cell_side_angstrom": 13.034, "positions_angstrom": {"Ag": [[4.58, 12.67, 9.97], [6.79, 11.02, 10.33], [0.15, 5.23, 10.02], [12.28, 1.0, 0.97], [11.91, 9.08, 12.75], [7.12, 2.05, 7.2], [7.82, 7.77, 7.5], [3.46, 6.92, 8.99], [11.88, 10.63, 3.59], [11.69, 12.16, 9.05], [7.57, 0.8, 1.1], [8.63, 3.59, 1.27], [4.15, 9.93, 5.5], [8.04, 10.22, 0.13], [11.87, 9.91, 7.22], [9.02, 10.33, 2.98], [0.66, 11.29, 11.41], [9.94, 12.19, 6.76], [6.15, 7.79, 1.49], [9.3, 3.43, 5.86]], "Ge": [[1.8, 7.33, 6.0], [3.47, 4.99, 4.0], [0.45, 2.39, 6.13], [2.03, 2.28, 8.1], [6.07, 4.64, 9.33], [10.7, 6.8, 12.34], [12.41, 0.24, 6.91], [4.74, 10.94, 11.93], [10.39, 9.06, 4.9], [5.81, 3.06, 11.96], [1.71, 2.76, 11.82], [5.3, 10.02, 2.33], [2.8, 3.2, 2.17], [9.49, 6.14, 8.58], [8.6, 5.28, 12.46], [4.18, 1.17, 1.33], [9.88, 1.62, 4.22], [5.93, 5.31, 5.1], [10.78, 3.51, 9.57]], "S": [[7.69, 4.77, 3.63], [2.7, 9.96, 9.01], [3.85, 1.72, 12.0], [5.95, 7.05, 9.2], [8.41, 4.58, 10.17], [6.4, 6.14, 12.58], [3.52, 6.92, 2.76], [2.08, 1.24, 4.8], [2.67, 11.7, 12.74], [5.37, 1.04, 4.31], [9.16, 1.34, 12.19], [2.02, 0.22, 9.32], [10.85, 4.59, 7.5], [0.54, 2.93, 2.34], [7.99, 8.88, 11.03], [5.98, 2.74, 1.25], [8.63, 7.94, 2.17], [11.14, 6.67, 10.07], [12.91, 6.26, 2.48], [3.38, 11.03, 3.1], [11.93, 4.64, 12.64], [0.81, 11.43, 6.34], [0.18, 7.66, 7.55], [6.68, 7.48, 5.11], [0.32, 11.99, 2.14], [12.33, 9.75, 10.04], [1.39, 8.85, 0.9], [9.61, 1.74, 8.56], [8.43, 12.91, 3.31], [4.48, 8.69, 12.06], [10.21, 6.78, 4.97], [12.22, 0.34, 11.51], [4.15, 12.06, 6.93], [3.84, 7.72, 6.54], [1.76, 5.16, 5.46], [6.53, 1.29, 9.92], [6.95, 4.48, 7.0], [2.36, 4.71, 0.28], [1.72, 7.26, 10.69], [2.18, 3.86, 9.72], [10.5, 2.32, 2.2], [11.42, 13.02, 4.77], [0.97, 8.7, 4.38], [6.42, 10.54, 4.33], [7.43, 12.68, 6.75], [6.05, 11.6, 0.73], [10.37, 11.08, 0.46], [4.18, 2.42, 7.33], [9.41, 9.65, 6.78], [9.27, 11.86, 10.19]], "Si": [[8.37, 6.8, 3.92], [0.34, 4.69, 1.12], [6.24, 7.78, 11.23], [2.24, 11.69, 7.86], [6.88, 12.59, 4.75], [0.98, 8.65, 9.36], [3.87, 0.93, 5.85], [1.5, 7.6, 2.64], [1.94, 10.86, 1.55], [10.36, 12.56, 12.02], [8.56, 0.87, 10.17]]}}, "density": {"method": "The volume that VASP's r²SCAN+rVV10 gave after the learned potential's quench.", "known_error": "It was about 4% under the measured density in 32 chalcogenide glasses and films.", "g_per_cm3": 4.09}, "thermal_conductivity": {"method": "Calculated by the harmonic theory of Allen and Feldman, in r²SCAN+rVV10 without spin, by our plane-wave PAW DFT code. That relaxed the cell's atoms again at its volume, to 0.003 eV/Å, and found its force constants by perturbation theory, at 420 eV and Γ. They were interpolated to 4×4×4 wavevectors, with the long-ranged forces of the Born charges. A mode's diffusivity sums its couplings to the others by the heat flux, and we gave that sum's delta function a Gaussian's standard deviation of 0.58 meV, which is four spacings of the lower half of the modes. The modes have Bose–Einstein statistics, and the structure is frozen at every temperature. Anharmonicity, the long free paths of sound waves, any electrons' heat and a film's interfaces are left out.", "known_error": "It usually reads low, and it failed its check on changes. For about 35 chalcogenide glasses and films at room temperature, it gave a median of about 0.75 of the measured value, and 0.6 to 1.15 for eight in ten. Most bulk selenides read about 0.7, as did Ge₂Sb₂Te₅, the best-measured film, while one laboratory's films and two Te-rich glasses mostly read high. It followed the changes among bulk Ge–Ga–Se glasses, but among like tellurides it did worse than assuming none. Other temperatures are unchecked, and many such glasses soften or crystallise below 600 K.", "at_300_k_w_per_m_k": 0.214, "along_x_y_and_z_at_300_k_w_per_m_k": [0.229, 0.198, 0.215], "by_temperature_w_per_m_k": {"100 K": 0.173, "150 K": 0.194, "200 K": 0.205, "250 K": 0.211, "300 K": 0.214, "400 K": 0.218, "500 K": 0.22, "600 K": 0.221}}, "dielectric_response": {"method": "Perturbation theory in r²SCAN+rVV10 by our DFT code, on one shifted k-point, with the ions' part from the harmonic modes at Γ. One soft mode can dominate that part in a cell.", "known_error": "These weren't checked against measurements, and defect levels in a quenched cell's gap can inflate them. In 99 chalcogenide cells the electronic constant was a median 6% above that of a method in VASP, and the static one 9%. In this cell, the program warned that the k-points may be too few for this response.", "electronic_dielectric_constant": 8.22, "static_dielectric_constant": 14.3, "mean_born_charges_e": {"Ag": 1.03, "Ge": 2.06, "S": -1.83, "Si": 2.88}}, "run_times": ["r²SCAN+rVV10 relaxation, perturbation theory with a field and Allen–Feldman sums in our DFT code (100 atoms): 815 s on 16 vCPUs (AMD EPYC)."]}